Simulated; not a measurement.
{"formula": "Co3B", "space_group": "Cmcm", "property": "magnetic ground state among collinear orders", "method": {"name": "r²SCAN", "program": "dft", "known_error": "On metals of V to Ni other than oxides and halides in our tests, it told rightly whether a magnet has a net moment or is an antiferromagnet in 82 of 96, made strong magnets' net moments 14% too large on average, and gave moments to 13 of 22 that have no magnetic order. Its competing phases and elements may have used one too. Put on one zero, their energies agreed within 0.13 meV per atom in nine of ten, but about one magnetic run in fifty ended in another state."}, "notes": ["The moments are spins alone, and a site's is that within a sphere whose radius is about 0.4 of its atom's shortest bond.", "A label such as Co1 counts that element's sites, in the structure's order.", "Moments that are too large can reverse the polarisation's sign, as they do in iron.", "r²SCAN puts the magnetic metals Cr, Fe and Co too low in energy beside many of their compounds, so one that has been made can seem unstable, most of all where that element is among its competing phases.", "In our tests r²SCAN made most magnetic metals' net moments too large, a few by over half. A weak moment can be several times too large, and even a large one may not be real."], "caution": "Some of these results are doubtful; see the notes after them.", "values": {"magnetic_order": "ferromagnetic", "kind_of_order_is_decided_in_this_method": true, "net_moment_μB_per_formula_unit": 4.3, "magnetisation_T": 1.36, "site_moments_μB": {"Co1": 1.65, "Co2": 1.46, "B": -0.08}, "spin_polarisation_at_fermi_level_percent": -60, "list_of_orders": [{"order": "parallel spins", "energy_meV_per_magnetic_atom": 0}, {"order": "spins opposed in none of the Co2–Co2 pairs at 2.39 Å, all at 2.44 Å and all of the Co1–Co2 pairs at 2.73 Å", "energy_meV_per_magnetic_atom": 65}, {"order": "spins opposed in all of the Co2–Co2 pairs at 2.39 Å, none at 2.44 Å and none of the Co1–Co2 pairs at 2.73 Å", "energy_meV_per_magnetic_atom": 126}]}, "measured": ["Measured on Co3B (Pnma): saturation moment per atom 0.84 μB (printed per 3d atom).", "Measured on Co3B (Fe3C type, Pnma): saturation moment per atom 0.84 μB (bulk magnetic measurements).", "Measured on Co3B (Fe3C type, Pnma): saturation moment per atom 0.833 μB."], "structure": {"cell": {"a": 2.686, "b": 8.27, "c": 6.615}, "sites": [["Co", "4c", 0, 0.0712, 0.25], ["Co", "8f", 0, 0.3639, 0.0601], ["B", "4c", 0, 0.7596, 0.25]], "relaxed_in": "r²SCAN", "starting_structure": "a calculated one from the Alexandria database"}, "ground_state": {"method": "r²SCAN", "program": "dft", "energy_above_hull_meV_per_atom": 44}, "notes_on_the_results": {"notes": ["By their coarse meshes of k-points, the list's energies can be several meV off.", "The polarisation is averaged over about 0.1 eV, and is negative since it favours the minority spin.", "Another structure of this formula, a measured one (COD 1008999) in space group Pnma, lies 8 meV per atom below the crystal.", "This is the lowest state found from 14 collinear starts. The list's distances and energies, per Co, are from rougher runs with fewer k-points, on the structure relaxed from parallel spins. With the two compared states relaxed and with the full k-points, the best other state lies 58 meV per Co higher. The list leaves out further states, from +147 up."]}}